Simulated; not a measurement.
{"formula": "SrSc2Te4", "space_group": "Pnma", "property": "infrared spectrum", "method": {"name": "r²SCAN+rVV10, from the harmonic vibrations at Γ and the Born charges, with the response to a field in r²SCAN", "program": "dft", "known_error": "In our tests of r²SCAN on 200 measured infrared and Raman lines of 41 crystals, half of the frequencies were within 1.6% and nine in ten within 7%, soft ones worst, but no intensity was compared with a measurement."}, "notes": ["By symmetry, the optical modes are 14Ag + 7B1g + 14B2g + 7B3g, seen in Raman spectra alone; 13B1u + 6B2u + 13B3u, seen in infrared spectra alone; and 7Au, seen in neither.", "Only a few kinds of bond are examined in naming a mode's motion, so it may also stretch others.", "The lines are at their harmonic, transverse frequencies. Stability away from Γ wasn't calculated. Intensities are areas, averaged over directions and for a mole of the formula as it's written. A relative one has the largest as 100, and is null where symmetry forbids the line. Brackets give the direction of the field that is absorbed. Only the main shares of the kinetic energy are given.", "The values leave out spin–orbit coupling.", "The remaining notes are on the crystal's structure and ground state.", "Without spin–orbit coupling, a narrow gap in r²SCAN+rVV10 of a compound of Sb, Te, Hg or Tl can be too wide as well as too narrow.", "With spin–orbit coupling a gap in r²SCAN+rVV10 is usually too narrow, so it needn't be nearer the real one than the gap without."], "caution": "Some of these results are doubtful; see the notes after them.", "values": {"infrared_active_lines": 32, "strongest_line_cm-1": 199, "its_intensity_km_per_mol": 730, "total_intensity_km_per_mol": 3069, "highest_polar_longitudinal_frequency_cm-1": 258, "lines": [{"frequency_cm-1": 38, "symmetry": "Ag", "relative_intensity": null, "raman_active": true, "kinetic_energy": "Te 76%"}, {"frequency_cm-1": 39, "symmetry": "B3u (∥ a)", "relative_intensity": 0, "raman_active": false, "kinetic_energy": "Te 78%, Sc 16%"}, {"frequency_cm-1": 40, "symmetry": "Au", "relative_intensity": null, "raman_active": false, "kinetic_energy": "Te 80%, Sc 16%"}, {"frequency_cm-1": 44, "symmetry": "B1u (∥ c)", "relative_intensity": 0, "raman_active": false, "kinetic_energy": "Te 79%, Sc 16%"}, {"frequency_cm-1": 48, "symmetry": "B1g", "relative_intensity": null, "raman_active": true, "kinetic_energy": "Te 70%, Sr 17%"}, {"frequency_cm-1": 50, "symmetry": "Au", "relative_intensity": null, "raman_active": false, "kinetic_energy": "Te 80%, Sc 19%"}, {"frequency_cm-1": 51, "symmetry": "B3u (∥ a)", "relative_intensity": 0, "raman_active": false, "kinetic_energy": "Te 73%, Sr 21%"}, {"frequency_cm-1": 55, "symmetry": "B2u (∥ b)", "relative_intensity": 0, "raman_active": false, "kinetic_energy": "Te 81%, Sc 19%"}, {"frequency_cm-1": 55, "symmetry": "B2g", "relative_intensity": null, "raman_active": true, "kinetic_energy": "Te 82%"}, {"frequency_cm-1": 56, "symmetry": "Ag", "relative_intensity": null, "raman_active": true, "kinetic_energy": "Te 66%, Sr 30%"}, {"frequency_cm-1": 58, "symmetry": "B3g", "relative_intensity": null, "raman_active": true, "kinetic_energy": "Te 70%, Sr 18%"}, {"frequency_cm-1": 60, "symmetry": "B2g", "relative_intensity": null, "raman_active": true, "kinetic_energy": "Te 75%, Sr 20%"}, {"frequency_cm-1": 61, "symmetry": "B1g", "relative_intensity": null, "raman_active": true, "kinetic_energy": "Te 74%, Sc 16%"}, {"frequency_cm-1": 62, "symmetry": "B1u (∥ c)", "relative_intensity": 0, "raman_active": false, "kinetic_energy": "Te 62%, Sr 32%"}, {"frequency_cm-1": 63, "symmetry": "B3g", "relative_intensity": null, "raman_active": true, "kinetic_energy": "Te 80%, Sc 19%"}, {"frequency_cm-1": 64, "symmetry": "Ag", "relative_intensity": null, "raman_active": true, "kinetic_energy": "Te 49%, Sr 39%"}, {"frequency_cm-1": 67, "symmetry": "B2g", "relative_intensity": null, "raman_active": true, "kinetic_energy": "Te 76%"}, {"frequency_cm-1": 73, "symmetry": "B1u (∥ c)", "relative_intensity": 0, "raman_active": false, "kinetic_energy": "Te 90%"}, {"frequency_cm-1": 73, "symmetry": "Au", "relative_intensity": null, "raman_active": false, "kinetic_energy": "Te 50%, Sr 49%"}, {"frequency_cm-1": 77, "symmetry": "B3u (∥ a)", "relative_intensity": 0, "raman_active": false, "kinetic_energy": "Te 84%"}, {"frequency_cm-1": 78, "symmetry": "B3g", "relative_intensity": null, "raman_active": true, "kinetic_energy": "Te 53%, Sr 41%"}, {"frequency_cm-1": 81, "symmetry": "B1u (∥ c)", "relative_intensity": 0, "raman_active": false, "kinetic_energy": "Te 86%"}, {"frequency_cm-1": 83, "symmetry": "Ag", "relative_intensity": null, "raman_active": true, "kinetic_energy": "Te 93%"}, {"frequency_cm-1": 84, "symmetry": "B3u (∥ a)", "relative_intensity": 0, "raman_active": false, "kinetic_energy": "Te 79%"}, {"frequency_cm-1": 86, "symmetry": "B2g", "relative_intensity": null, "raman_active": true, "kinetic_energy": "Te 84%"}, {"frequency_cm-1": 88, "symmetry": "B2u (∥ b)", "relative_intensity": 0, "raman_active": false, "kinetic_energy": "Te 52%, Sr 45%"}, {"frequency_cm-1": 90, "symmetry": "B1g", "relative_intensity": null, "raman_active": true, "kinetic_energy": "Te 55%, Sr 36%"}, {"frequency_cm-1": 92, "symmetry": "B2g", "relative_intensity": null, "raman_active": true, "kinetic_energy": "Sr 59%, Te 41%"}, {"frequency_cm-1": 95, "symmetry": "B3u (∥ a)", "relative_intensity": 21, "raman_active": false, "kinetic_energy": "Sr 63%, Te 35%"}, {"frequency_cm-1": 95, "symmetry": "B1u (∥ c)", "relative_intensity": 3, "raman_active": false, "kinetic_energy": "Te 72%, Sr 24%"}, {"frequency_cm-1": 95, "symmetry": "Ag", "relative_intensity": null, "raman_active": true, "kinetic_energy": "Te 83%"}, {"frequency_cm-1": 97, "symmetry": "B2u (∥ b)", "relative_intensity": 0, "raman_active": false, "kinetic_energy": "Te 95%"}, {"frequency_cm-1": 97, "symmetry": "Ag", "relative_intensity": null, "raman_active": true, "kinetic_energy": "Te 82%"}, {"frequency_cm-1": 97, "symmetry": "B1g", "relative_intensity": null, "raman_active": true, "kinetic_energy": "Te 99%"}, {"frequency_cm-1": 100, "symmetry": "Au", "relative_intensity": null, "raman_active": false, "kinetic_energy": "Te 99%"}, {"frequency_cm-1": 100, "symmetry": "B3g", "relative_intensity": null, "raman_active": true, "kinetic_energy": "Te 98%"}, {"frequency_cm-1": 102, "symmetry": "B3u (∥ a)", "relative_intensity": 0, "raman_active": false, "kinetic_energy": "Te 92%"}, {"frequency_cm-1": 104, "symmetry": "B2g", "relative_intensity": null, "raman_active": true, "kinetic_energy": "Te 87%"}, {"frequency_cm-1": 105, "symmetry": "B1u (∥ c)", "relative_intensity": 0, "raman_active": false, "kinetic_energy": "Sr 52%, Te 46%"}, {"frequency_cm-1": 107, "symmetry": "Ag", "relative_intensity": null, "raman_active": true, "kinetic_energy": "Te 55%, Sr 38%"}, {"frequency_cm-1": 107, "symmetry": "B2g", "relative_intensity": null, "raman_active": true, "kinetic_energy": "Te 90%"}, {"frequency_cm-1": 108, "symmetry": "B2u (∥ b)", "relative_intensity": 2, "raman_active": false, "kinetic_energy": "Te 62%, Sr 36%"}, {"frequency_cm-1": 110, "symmetry": "Ag", "relative_intensity": null, "raman_active": true, "kinetic_energy": "Te 75%, Sr 23%"}, {"frequency_cm-1": 111, "symmetry": "B1g", "relative_intensity": null, "raman_active": true, "kinetic_energy": "Te 63%, Sr 35%"}, {"frequency_cm-1": 112, "symmetry": "Au", "relative_intensity": null, "raman_active": false, "kinetic_energy": "Te 55%, Sr 44%"}, {"frequency_cm-1": 113, "symmetry": "B2g", "relative_intensity": null, "raman_active": true, "kinetic_energy": "Te 61%, Sr 36%"}, {"frequency_cm-1": 114, "symmetry": "B1u (∥ c)", "relative_intensity": 13, "raman_active": false, "kinetic_energy": "Te 58%, Sr 41%"}, {"frequency_cm-1": 114, "symmetry": "B3g", "relative_intensity": null, "raman_active": true, "kinetic_energy": "Te 60%, Sr 39%"}, {"frequency_cm-1": 115, "symmetry": "B3u (∥ a)", "relative_intensity": 2, "raman_active": false, "kinetic_energy": "Te 63%, Sr 35%"}, {"frequency_cm-1": 120, "symmetry": "B3u (∥ a)", "relative_intensity": 0, "raman_active": false, "kinetic_energy": "Te 67%, Sr 31%"}, {"frequency_cm-1": 126, "symmetry": "B1u (∥ c)", "relative_intensity": 9, "raman_active": false, "kinetic_energy": "Te 77%, Sr 21%"}, {"frequency_cm-1": 129, "symmetry": "B2g", "relative_intensity": null, "raman_active": true, "kinetic_energy": "Te 76%, Sr 17%"}, {"frequency_cm-1": 131, "symmetry": "Ag", "relative_intensity": null, "raman_active": true, "kinetic_energy": "Te 77%, Sr 20%"}, {"frequency_cm-1": 138, "symmetry": "Ag", "relative_intensity": null, "raman_active": true, "kinetic_energy": "Te 86%"}, {"frequency_cm-1": 140, "symmetry": "B2g", "relative_intensity": null, "raman_active": true, "kinetic_energy": "Te 68%, Sr 25%"}, {"frequency_cm-1": 140, "symmetry": "B1u (∥ c)", "relative_intensity": 0, "raman_active": false, "kinetic_energy": "Te 98%"}, {"frequency_cm-1": 141, "symmetry": "B3u (∥ a)", "relative_intensity": 0, "raman_active": false, "kinetic_energy": "Te 94%"}, {"frequency_cm-1": 159, "symmetry": "B3g", "relative_intensity": null, "raman_active": true, "kinetic_energy": "Sc 80%, Te 20%", "motion": "stretches Sc–Te"}, {"frequency_cm-1": 160, "symmetry": "B1g", "relative_intensity": null, "raman_active": true, "kinetic_energy": "Sc 78%, Te 21%", "motion": "stretches Sc–Te"}, {"frequency_cm-1": 162, "symmetry": "Au", "relative_intensity": null, "raman_active": false, "kinetic_energy": "Sc 81%, Te 19%", "motion": "stretches Sc–Te"}, {"frequency_cm-1": 162, "symmetry": "B2u (∥ b)", "relative_intensity": 73, "raman_active": false, "kinetic_energy": "Sc 80%, Te 20%", "motion": "stretches Sc–Te"}, {"frequency_cm-1": 175, "symmetry": "B3g", "relative_intensity": null, "raman_active": true, "kinetic_energy": "Sc 81%, Te 19%", "motion": "stretches Sc–Te"}, {"frequency_cm-1": 176, "symmetry": "B1g", "relative_intensity": null, "raman_active": true, "kinetic_energy": "Sc 81%, Te 19%", "motion": "stretches Sc–Te"}, {"frequency_cm-1": 178, "symmetry": "Au", "relative_intensity": null, "raman_active": false, "kinetic_energy": "Sc 83%, Te 17%", "motion": "stretches Sc–Te"}, {"frequency_cm-1": 178, "symmetry": "B2u (∥ b)", "relative_intensity": 92, "raman_active": false, "kinetic_energy": "Sc 82%, Te 17%", "motion": "stretches Sc–Te"}, {"frequency_cm-1": 182, "symmetry": "B3u (∥ a)", "relative_intensity": 42, "raman_active": false, "kinetic_energy": "Sc 77%, Te 22%", "motion": "stretches Sc–Te"}, {"frequency_cm-1": 183, "symmetry": "B1u (∥ c)", "relative_intensity": 15, "raman_active": false, "kinetic_energy": "Sc 82%, Te 18%", "motion": "stretches Sc–Te"}, {"frequency_cm-1": 183, "symmetry": "Ag", "relative_intensity": null, "raman_active": true, "kinetic_energy": "Sc 75%, Te 25%", "motion": "stretches Sc–Te"}, {"frequency_cm-1": 198, "symmetry": "B2g", "relative_intensity": null, "raman_active": true, "kinetic_energy": "Sc 78%, Te 19%", "motion": "stretches Sc–Te"}, {"frequency_cm-1": 199, "symmetry": "B1u (∥ c)", "relative_intensity": 100, "raman_active": false, "kinetic_energy": "Sc 83%, Te 16%", "motion": "stretches Sc–Te"}, {"frequency_cm-1": 201, "symmetry": "Ag", "relative_intensity": null, "raman_active": true, "kinetic_energy": "Sc 89%", "motion": "stretches Sc–Te"}, {"frequency_cm-1": 212, "symmetry": "B2g", "relative_intensity": null, "raman_active": true, "kinetic_energy": "Sc 77%, Te 19%", "motion": "stretches Sc–Te"}, {"frequency_cm-1": 212, "symmetry": "B3u (∥ a)", "relative_intensity": 35, "raman_active": false, "kinetic_energy": "Sc 82%, Te 18%", "motion": "stretches Sc–Te"}, {"frequency_cm-1": 230, "symmetry": "B2g", "relative_intensity": null, "raman_active": true, "kinetic_energy": "Sc 93%", "motion": "stretches Sc–Te"}, {"frequency_cm-1": 233, "symmetry": "Ag", "relative_intensity": null, "raman_active": true, "kinetic_energy": "Sc 84%, Te 15%", "motion": "stretches Sc–Te"}, {"frequency_cm-1": 234, "symmetry": "B3u (∥ a)", "relative_intensity": 2, "raman_active": false, "kinetic_energy": "Sc 88%", "motion": "stretches Sc–Te"}, {"frequency_cm-1": 240, "symmetry": "B1u (∥ c)", "relative_intensity": 4, "raman_active": false, "kinetic_energy": "Sc 86%", "motion": "stretches Sc–Te"}, {"frequency_cm-1": 241, "symmetry": "Ag", "relative_intensity": null, "raman_active": true, "kinetic_energy": "Sc 92%", "motion": "stretches Sc–Te"}, {"frequency_cm-1": 246, "symmetry": "B2g", "relative_intensity": null, "raman_active": true, "kinetic_energy": "Sc 85%", "motion": "stretches Sc–Te"}, {"frequency_cm-1": 248, "symmetry": "B1u (∥ c)", "relative_intensity": 3, "raman_active": false, "kinetic_energy": "Sc 88%", "motion": "stretches Sc–Te"}, {"frequency_cm-1": 252, "symmetry": "B3u (∥ a)", "relative_intensity": 0, "raman_active": false, "kinetic_energy": "Sc 88%", "motion": "stretches Sc–Te"}]}, "structure": {"cell": {"a": 13.203, "b": 4.229, "c": 15.368}, "sites": [["Sr", "4c", 0.238, 0.25, 0.1729], ["Sc", "4c", 0.0536, 0.25, 0.3883], ["Sc", "4c", 0.0845, 0.25, 0.9059], ["Te", "4c", 0.0933, 0.25, 0.5735], ["Te", "4c", 0.2981, 0.25, 0.8424], ["Te", "4c", 0.3757, 0.25, 0.5324], ["Te", "4c", 0.4682, 0.25, 0.2857]], "relaxed_in": "r²SCAN+rVV10", "starting_structure": "a calculated one from the Materials Project"}, "ground_state": {"method": "r²SCAN+rVV10", "program": "dft", "energy_above_hull_meV_per_atom": 0, "magnetic_order": "none"}, "notes_on_the_results": {"notes": ["The second strongest line, at 178 cm⁻¹, is 92% as strong as the strongest, so a small error could make them change places.", "The Born charges, as means over directions and each element's atoms, are 2.73 for Sr, 3.98 for Sc and −2.67 for Te. A line's dipole needn't follow from the mean Born charges, since their principal values run from 3.05 to 4.78 for Sc and from −4.00 to −1.76 for Te.", "The remaining notes are on the crystal's structure and ground state.", "The ground state's band edges weren't searched for again with spin–orbit coupling, so its gap with that may be too wide."]}, "run_times": {"this_property": ["r²SCAN+rVV10 finite-difference Γ-point phonons with their ground state (28 atoms, 60 k-points): 26 min on 16 vCPUs (Intel Xeon).", "r²SCAN DFPT permittivity and Born charges with their ground state (28 atoms, 60 k-points, further k-points of its own for the field's response): 4.4 min on 16 vCPUs (Intel Xeon).", "Together these used 8.2 vCPU-hours."]}}